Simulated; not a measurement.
{"formula": "RbSmS2", "space_group": "R-3m", "property": "refractive index and optical absorption", "method": {"name": "r²SCAN+rVV10 by independent particles, moved to HSE06's gap, without excitons, local fields, phonons or spin–orbit coupling", "program": "our DFT code"}, "notes": ["The 4f electrons of Sm are held in the core, so every transition from or to them is missing, and the real crystal can absorb light below these onsets.", "The onsets share the error of HSE06's gap. In our tests on six semiconductors with 4f electrons in the core, HSE06's gap was narrower than the measured one, mostly an edge of absorption, by 0.35 eV on average and by up to 0.6.", "Coordinates of k are in the reciprocal axes of the conventional cell.", "The remaining notes are on the crystal's structure and ground state.", "Sm is calculated as trivalent, with its 4f electrons held in the core, so their moment and levels are left out. Its PAW file is pslibrary's, regenerated with an added f projector that was set by agreement with VASP.", "The gap in r²SCAN+rVV10 is usually too narrow, but the 4f levels that are left out, above all Pr's and Tb's, can really lie inside a wide gap, and make the real one narrower still."], "structure": {"cell": {"a": 4.132, "c": 22.868}, "sites": [["Rb", "3a", 0, 0, 0], ["Sm", "3b", 0, 0, 0.5], ["S", "6c", 0, 0, 0.2326]], "relaxed_in": "r²SCAN+rVV10", "starting_structure": "a measured one from the Crystallography Open Database"}, "values": {"refractive_index_at_long_wavelengths": 2.15, "electronic_permittivity": 4.64, "refractive_index_at_589_nm": 2.26, "refractive_index_at_589_nm_by_polarisation": {"across c": 2.3, "along c": 2.17}, "birefringence_at_long_wavelengths": 0.098, "birefringence_at_589_nm": 0.123, "abbe_number": 15, "onset_of_direct_absorption_at_1_per_μm_eV": 3.72, "onset_above_band_gap_eV": 0.58, "onset_of_direct_absorption_at_10_per_μm_eV": 3.8, "direct_absorption_at_589_nm_per_μm": 0, "efficiency_of_an_ideal_solar_cell_0.5_μm_thick_by_direct_absorption_percent": 0.4}, "ground_state": {"method": "r²SCAN+rVV10", "program": "our DFT code", "energy_above_hull_meV_per_atom": 0, "magnetic_order_without_4f_moments": "none"}, "notes_on_the_results": {"notes": ["Every transition is moved up by 0.65 eV, which makes the least direct gap 3.72 eV, as in HSE06. The band gap in HSE06 is 3.14 eV, and without phonons nothing is absorbed between the two.", "The transition across r²SCAN+rVV10's least direct gap, at the zone-boundary point k = (0, 0.5, 1), is allowed: its Kane energy 2|p|²/m is 3.15 eV, as a mean over polarisations (3.4 across c and 2.7 along c). That is summed over the 2 transitions within about 0.03 eV of the lowest.", "The polarisations' onsets lie close together: their spread, from where one reaches 1 per μm to where all do, is 0.01 eV.", "Up to 11 eV, the mean ε₂, smoothed, has peaks of 6.3 at 4.5 eV, 7.8 at 7.1 eV and 7.1 at 8.0 eV.", "Sunlight (AM1.5G) offers 1.2 mA/cm² above the band gap of 3.14 eV, of which a film 500 nm thick on a mirror, with no reflection at its front, absorbs 0.2 by direct transitions. With only the radiative loss of a perfect absorber with that gap, a film's efficiency would be 0.4%. With so indirect a gap a real film also absorbs with a phonon's help, as silicon does, and could be far more efficient."], "on_the_method": {"known_error": "We have no test with 4f electrons held in the core, and in our tests on 54 other crystals with direct gaps over 1.2 eV, it missed the refractive index measured below the gap by 3% on average."}}, "run_times": {"this_property": ["Our DFT code, HSE06 single point with band energies (4 atoms, 100 k-points, bands at 2 k-points): 21 s on 16 vCPUs (AMD EPYC).", "Our DFT code, r²SCAN+rVV10 single point with independent-particle optics, 2 runs (4 atoms, 196 k-points): 9 s (1 k-point for the optics, 15 empty bands) and 35 s (26 empty bands) on 4 vCPUs (AMD EPYC).", "Together these used 8.5 vCPU-minutes."]}}